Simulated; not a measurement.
{"formula": "Zr2NbPd9", "space_group": "P4/mmm", "property": "orbital make-up of the electronic states", "method": {"name": "r²SCAN, with Löwdin's projections of the states", "program": "our DFT code", "known_error": "In our tests on 61 crystals, our DFT code and VASP agreed within 0.05 eV on a centre and 1 point on a share nine times in ten, but another choice of orbitals often changes a share by 10 to 60% of itself, and typically moves a centre by 0.1 eV, or by 0.3 for an early metal's d and 0.7 for a metal's p."}, "notes": ["Our DFT code projects the states on free atoms' orbitals, made orthogonal by Löwdin's method, and our own script averages over energy, so counts and shares are approximate.", "A shell's centre is the mean energy of the middle 80% of its filled states, over all its element's atoms, and its marks are the means around their 10% and 90% points. Its count includes its share of the bonds, so a formally empty shell has one too.", "Energies are from the Fermi level, and states are counted down to −12 eV, or −17 for Zr 4d and Nb 4d. A shell may have gaps between its marks, so its centre is a mean and needn't be a level. Weight in a distant band can pull a mark far out, and the centre too.", "Densities of states are of both spins, and are converged to about 5%, except beside narrow peaks and in dips. Those at the Fermi level are averaged over about 0.1 eV, so beside a steep edge they take in its tail.", "The rest of the states lies in shells that aren't named, such as most elements' outer s, or in no orbital, as between the atoms. Most metals' empty p shells aren't projected on, so their neighbours' counts and shares take in part of that weight.", "The remaining notes are on the crystal's structure and ground state.", "r²SCAN can give a metal moments that are too large, or that the real one lacks, and can choose the wrong order."], "caution": "The crystal's structure or ground state is in some doubt; see the notes after the results.", "values": {"filled_shells": {"Zr 4d": {"electrons_per_atom": 2.8, "centre_eV": -4.0, "lower_mark_eV": -6.0, "upper_mark_eV": -1.4}, "Nb 4d": {"electrons_per_atom": 4.0, "centre_eV": -3.27, "lower_mark_eV": -5.9, "upper_mark_eV": -0.2}, "Pd 4d": {"electrons_per_atom": 9.2, "centre_eV": -4.07, "lower_mark_eV": -5.8, "upper_mark_eV": -2.2}}, "states_at_the_fermi_level_per_eV_per_atom": 0.49, "mean_states_per_eV_per_atom_in_ranges_from_the_fermi_level": {"−1.5 to 0 eV": 0.23, "−0.3 to 0 eV": 0.29, "0 to 0.3 eV": 0.72, "0 to 1.5 eV": 1.16}, "shares_at_the_fermi_level_percent": {"Nb 4d": 47, "Pd 4d": 24, "Zr 4d": 17, "the rest": 12}, "states_at_the_fermi_level_per_eV_per_atom_of_its_element": {"Zr 4d": 0.49, "Nb 4d": 2.74, "Pd 4d": 0.16}}, "structure": {"cell": {"a": 3.982, "c": 11.954}, "sites": [["Zr", "2g", 0, 0, 0.3318], ["Nb", "1a", 0, 0, 0], ["Pd", "1c", 0.5, 0.5, 0], ["Pd", "2e", 0, 0.5, 0.5], ["Pd", "2h", 0.5, 0.5, 0.3322], ["Pd", "4i", 0, 0.5, 0.1647]], "relaxed_in": "r²SCAN", "starting_structure": "a calculated one from the Alexandria database"}, "ground_state": {"method": "r²SCAN", "program": "our DFT code", "energy_above_hull_meV_per_atom": 74, "magnetic_order": "ferromagnetic", "kind_of_order_is_decided_in_this_method": false}, "notes_on_the_results": {"notes": ["Within 1.5 eV of the Fermi level the density of states, per eV and atom and averaged over about 0.1 eV, is highest (2.04) at +0.65 eV. It stays above half of that from +0.28 to +1.08 eV. Within 1.5 eV of the Fermi level it is lowest (0.088) at −0.80 eV.", "The remaining notes are on the crystal's structure and ground state.", "The magnetic order is undecided, since the lowest states are too close to rank with confidence."]}, "run_times": {"this_property": ["Our DFT code, r²SCAN single point with density of states (12 atoms, 243 k-points, 1,734-point k-mesh for the density of states, spin-polarised): 3.9 min on 16 vCPUs (Intel Xeon)."]}}